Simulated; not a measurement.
{"formula": "NaAg(CN)2", "space_group": "C2/c", "property": "orbital make-up of the electronic states", "method": {"name": "r²SCAN, with Löwdin's projections of the states", "program": "our DFT code", "known_error": "In our tests on 61 crystals, our DFT code and VASP agreed within 0.05 eV on a centre and 1 point on a share nine times in ten, but another choice of orbitals often changes a share by 10 to 60% of itself, and typically moves a centre by 0.1 eV, or by 0.3 for an early metal's d and 0.7 for a metal's p."}, "notes": ["Our DFT code projects the states on free atoms' orbitals, made orthogonal by Löwdin's method, and our own script averages over energy, so counts and shares are approximate.", "A shell's centre is the mean energy of the middle 80% of its filled states, over all its element's atoms, and its marks are the means around their 10% and 90% points. Its count includes its share of the bonds, so a formally empty shell has one too.", "What a shell has below the lowest energy that is counted, as in the 2s bands of N, O and F, is left out, so its count can be short.", "Energies are from the valence-band top, and states are counted down to −12 eV. A shell may have gaps between its marks, so its centre is a mean and needn't be a level. Weight in a distant band can pull a mark far out, and the centre too.", "The shares of the highest filled and the lowest empty state are means over any states that are degenerate with them. Those within 0.3 eV can differ, since a flatter band nearby can outweigh that state.", "The remaining notes are on the crystal's structure and ground state.", "The gap in r²SCAN is typically 20 to 30% too narrow, by our tests."], "caution": "Some of these results are doubtful; see the notes after them.", "structure": {"cell": {"a": 6.307, "b": 3.614, "c": 18.073, "beta": 86.91}, "sites": [["Na", "4e", 0, 0.642, 0.25], ["Ag", "4c", 0.25, 0.25, 0], ["C", "8f", 0.2031, 0.1758, 0.1113], ["N", "8f", 0.1781, 0.1378, 0.175]], "relaxed_in": "r²SCAN", "starting_structure": "a measured one from the Crystallography Open Database"}, "values": {"filled_shells": {"Ag 4d": {"electrons_per_atom": 9.7, "centre_eV": -2.74, "lower_mark_eV": -4.7, "upper_mark_eV": -1.5}, "C 2p": {"electrons_per_atom": 2.5, "centre_eV": -3.15, "lower_mark_eV": -6.0, "upper_mark_eV": -1.9}, "N 2p": {"electrons_per_atom": 3.7, "centre_eV": -2.98, "lower_mark_eV": -4.9, "upper_mark_eV": -1.8}}, "shares_within_0.3_eV_of_the_valence_band_top_percent": {"Ag 4d": 47, "C 2p": 13, "N 2p": 4, "the rest": 35}, "shares_within_0.3_eV_of_the_conduction_band_bottom_percent": {"C 2p": 33, "N 2p": 25, "Ag 4d": 1, "the rest": 42}, "shares_of_the_highest_filled_state_percent": {"Ag 4d": 47, "C 2p": 15, "N 2p": 4, "the rest": 35}, "shares_of_the_lowest_empty_state_percent": {"C 2p": 34, "N 2p": 26, "the rest": 41}}, "ground_state": {"method": "r²SCAN", "program": "our DFT code", "energy_above_hull_meV_per_atom": 230, "magnetic_order": "none"}, "notes_on_the_results": {"notes": ["The rest of the states lies in shells that aren't named, such as most elements' outer s, or in no orbital, as between the atoms. At the conduction-band bottom it is so large that the named shells are a poor description. Most metals' empty p shells aren't projected on, so their neighbours' counts and shares take in part of that weight.", "The remaining notes are on the crystal's structure and ground state.", "The crystal's relaxation moved far from the starting structure."]}, "run_times": {"this_property": ["Our DFT code, r²SCAN single point with density of states (12 atoms, 192 k-points, 972-point k-mesh for the density of states): 18 s on 16 vCPUs (AMD EPYC)."]}}